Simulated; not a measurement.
{"formula": "VWFe", "space_group": "P4/nmm", "property": "magnetocrystalline anisotropy and orbital moments", "method": {"name": "r²SCAN with spin–orbit coupling, in the projected form, by second variation, summed by tetrahedra", "program": "dft", "known_error": "On 20 ferromagnetic metals in our tests, given their measured structures and orders, it had the measured easy direction for 16 and the anisotropy constant within a factor of two for 10, but another order can reverse its sign. r²SCAN has no unique form for spins that can tilt. On 60 random magnets with small cells, in the DFT code but with smearing, older PAW data and coarser k-meshes, the spin–orbit part in its multicollinear form, which we trust less, differed from the projected form's by a median of 21%, and had the other sign for 6. In the projected form, second variation came within 10% of self-consistent runs for 56 of the 58 of those that had both."}, "notes": ["In the calculated order, spins are opposed in all of the Fe–V pairs at 2.56 Å and in none of the Fe–Fe pairs at 2.57 Å. The real crystal's pattern can be another.", "With so heavy an element, second variation can be a third off a self-consistent result.", "The anisotropy is for 0 K, and includes the dipolar energy. We haven't tested the orbital moments against measurements.", "The remaining notes are on the crystal's structure and ground state.", "r²SCAN puts the magnetic metals Cr, Fe and Co too low in energy beside many of their compounds, so one that has been made can seem unstable, most of all where that element is among its competing phases.", "r²SCAN can give a metal moments that are too large, or that the real one lacks, and can choose the wrong order."], "values": {"anisotropy_constant_MJ_per_m3": -5.34, "anisotropy_energy_meV_per_magnetic_atom": -0.69, "easy_plane_at_right_angles_to": "c", "direction_is_clear_of_the_k_point_error": true, "field_that_turns_it_out_of_the_plane_T": 29, "spin_magnetisation_T": 0.46, "orbital_moments_μB": {"spins along c": {"V": -0.043, "W": 0.005, "Fe": 0.056}, "spins along a": {"V": -0.05, "W": -0.01, "Fe": 0.069}}}, "structure": {"origin_choice": 2, "cell": {"a": 3.047, "c": 8.905}, "sites": [["V", "2c", 0.25, 0.25, 0.2345], ["W", "2c", 0.25, 0.25, 0.5907], ["Fe", "2c", 0.25, 0.25, 0.9218]], "relaxed_in": "r²SCAN", "starting_structure": "a calculated one from the Alexandria database"}, "ground_state": {"method": "r²SCAN", "program": "dft", "energy_above_hull_meV_per_atom": 54, "magnetic_order": "ferrimagnetic"}, "notes_on_the_results": {"notes": ["Spin–orbit coupling is added to the collinear state by second variation. In r²SCAN the spin moments within atomic spheres are V −0.98, W 0.17, Fe 2.69 μB. The magnetic atoms are taken to be those of V and Fe.", "The spins lie in the plane at right angles to c. Along c they cost 0.69 meV per magnetic atom more, so K = −5.34 MJ/m³, to within about 0.11 from the k-points and how they are summed.", "In meV per magnetic atom, the energy along a less that along c is made of −0.64 from spin–orbit coupling in second variation with smearing, −0.01 from removing the smearing and −0.04 from the dipolar fields between the atoms (without a sample's shape). Half the change in each element's spin–orbit energy is V −0.01, W −0.61, Fe −0.07. That splits what two elements cause together equally between them, and would add up to the first part if second order were exact.", "Orbital moments are means over a site's atoms, projected on orthogonalised (Löwdin) atomic orbitals, in second variation, and positive where parallel to the atom's spin.", "As a magnet it has no easy axis, and so no magnetic hardness.", "The dipolar part is summed over the spin density of the run without spin–orbit coupling. It leaves out each atom's field on itself, taking an atom to be all the points that lie nearest to it.", "In its projected form, r²SCAN sees the spin density only along the direction that is being tested, so a tilt of the spins away from that direction has no exchange field.", "The finest k-mesh has 3,456 points. The directions' energies are summed on it by tetrahedra, which have no smearing but converge more slowly with the k-mesh. The density, the spin and orbital moments and the elements' shares have a Gaussian smearing of 0.1 eV. The PAW data and the cutoff, of 561 eV, are the defaults of the DFT code."]}, "run_times": {"this_property": ["r²SCAN single point (6 atoms, 432 k-points, spin-polarised): 15 s on 4 vCPUs (Intel Xeon).", "NumPy and SciPy, dipolar sum over the spin density: 3 s on 4 vCPUs (Intel Xeon).", "r²SCAN single point with force-theorem magnetic anisotropy, continued from the converged state (6 atoms, 432 k-points, 3,456-point k-mesh for the non-self-consistent bands, spin-polarised): 1.9 min on 4 vCPUs (Intel Xeon).", "Together these used 8.9 vCPU-minutes."]}}